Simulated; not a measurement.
{"material": "amorphous SiO₂/largely crystalline HfO₂ with an oxide layer of 50% Mo and 50% Yb", "family": "dipole layers between amorphous silica and largely crystalline hafnia", "design": {"dopant": "Yb", "codopant": "Mo", "share": 50}, "added_cations_1e14_per_cm2": {"Mo": 3.63, "Yb": 3.63}, "method": "Learned potentials made this structure. NEP89 quenched the two films, and PET-MAD relaxed them, and then, with every mass set to 25 u, melted the middle of the stack at 5000 K, held it at 3200 K for 4.5 ps, cooled it to 1400 K in 9 ps and then to 100 K, and relaxed it. r²SCAN in VASP at 420 eV (PAW, Γ point, dipole correction) then relaxed it for up to 12 steps, towards 0.12 eV/Å. Atoms tagged 0 stayed where the potentials put them, and those tagged 2 moved as one body. A threshold shift is the vacuum step of a blank, which is the same stack with a layer of HfO₂, less this stack's. The learned potential is poor for open 4f shells, so it melted Lu in place of Yb, and only the DFT relaxation tells the two apart. There Yb is trivalent, with its 4f electrons held in the core, so their levels are left out of the gap. Our DFT code has no PAW file of Eu, Gd or Yb with 4f in the core, so VASP calculated these cells. The undoped ones are our DFT code's.", "check_against_measurements": "This method missed its check: for six elements, differences between mean shifts were 0.32 V off, where 0.25 was allowed and predicting no change gives 0.44. That supports a large change's direction, and not its size. The other quantities are unchecked. No measured shift was compared for Mo. No measured shift was compared for Yb.", "limits": "There is no silicon channel, gate metal or fixed charge, and the layer was put at the interface by hand. The potentials have no explicit long-range electrostatics. PET-MAD's energies favour large dipoles more than r²SCAN's do, so it probably exaggerates differences between layers. The slab's free faces can set its gap. The melt's height is fixed by an assumed volume for each oxide, which the added thickness mostly repeats.", "note": "This is one small glass. Its step scatters from glass to glass by 0.6 to 1.2 V, depending on the layer, so only the mean of many is a prediction. A state's shares are of its weight inside VASP's PAW spheres, and another division would give other shares.", "zero_of_the_shifts": "The blank only adds HfO₂ to HfO₂, which should shift nothing, yet its vacuum step lies 0.26 ± 0.05 V from that of the stack with no layer, for an unknown cause. So the zero of these shifts is unsure by about that much, and those from the blank were mostly more negative than the measured ones. This layer's mean shift is negative from the blank and positive from the stack with no layer, so the calculation doesn't show which way it moves a threshold.", "threshold_shift_of_all_cells_V": {"mean": -0.118, "standard_error": 0.078, "cells": 128, "mean_from_the_stack_with_no_layer": 0.147}, "r2SCAN": {"vacuum_step_hafnia_less_silica_eV": -0.59, "slab_gap_eV": 2.722, "highest_filled_state_shares": {"O": 0.94, "Si": 0.0, "Hf": 0.06, "Yb": 0.0, "Mo": 0.0}, "lowest_empty_state_shares": {"O": 0.26, "Si": 0.01, "Hf": 0.01, "Yb": 0.03, "Mo": 0.69}, "threshold_shift_V": -1.264, "largest_force_left_eV_per_angstrom": 1.28, "dopants": {"Mo": {"effective_coordination_number": 3.87, "oxygen_bond_angstrom": 1.779, "share_of_its_oxygens_on_Si": 0.25, "share_of_its_oxygens_on_Hf": 0.31}, "Yb": {"effective_coordination_number": 5.32, "oxygen_bond_angstrom": 2.201, "share_of_its_oxygens_on_Si": 0.5, "share_of_its_oxygens_on_Hf": 0.27}}, "Si_O_Si_bridges": 41, "oxygens_on_one_Si": 14, "O_O_bonds": 0}, "structure_from_the_learned_potentials": {"cell_angstrom": [10.5, 10.5, 30.0], "elements": "O O O O O O O O O O Si O O Si O Si O Si Si Si O O Si O Si Si O O O O O O O O O Si Si Si Si O O O O Si Si Si Si O O O O O O Si O Si Si Si O Si Si O O O Si O O O O O O O Hf O O Hf O O O Hf Hf O Hf O Hf Hf Hf Hf O Hf O O Hf O O O Hf Hf Hf O O O O O O O O O O O O Hf Hf O Hf Hf O O O Hf O O Hf O O O O O Hf O O O O O O Hf O O Hf O O O O Hf Yb O O Yb O O O Mo O O O O O O Yb O O O Mo Mo Mo Yb O O O O", "tags": "00000010100110011001011100111000000101111111001101010010101110101011111111121122221111221121212211222221111222121122121111112121212212212211222211111111111111111111111111", "positions_angstrom": [[5.554, 1.892, 6.214], [6.562, 4.452, 5.706], [10.26, 9.547, 7.652], [0.335, 1.472, 8.77], [4.855, 10.169, 7.579], [3.696, 0.195, 5.238], [10.433, 6.531, 13.079], [0.95, 10.071, 5.325], [4.53, 2.509, 17.1], [6.982, 8.707, 7.68], [5.445, 3.518, 6.508], [1.903, 9.044, 12.502], [5.877, 0.31, 12.212], [2.313, 3.588, 6.142], [0.058, 5.784, 7.917], [3.497, 7.096, 9.469], [8.609, 7.813, 11.688], [0.138, 5.9, 6.303], [1.889, 1.726, 8.374], [3.099, 7.953, 12.232], [4.656, 7.613, 8.484], [2.218, 6.645, 8.639], [9.015, 0.287, 14.365], [8.157, 3.824, 9.447], [2.177, 0.62, 5.698], [10.296, 10.442, 8.98], [4.358, 3.459, 10.633], [3.379, 0.172, 11.219], [0.757, 0.757, 11.824], [8.821, 9.131, 5.621], [3.919, 3.954, 6.05], [5.776, 3.847, 8.098], [0.394, 7.495, 5.953], [2.238, 0.575, 7.306], [6.264, 9.827, 5.438], [4.811, 9.943, 11.367], [7.304, 8.705, 6.066], [1.795, 10.136, 11.265], [0.976, 5.781, 9.255], [9.998, 6.781, 19.048], [9.495, 2.534, 11.364], [6.313, 5.449, 10.204], [3.05, 8.166, 10.576], [2.64, 3.366, 10.659], [7.601, 5.665, 6.148], [6.919, 4.729, 8.902], [9.689, 0.951, 11.473], [4.649, 8.626, 12.384], [7.612, 5.646, 7.771], [3.91, 5.897, 10.442], [9.173, 5.46, 5.702], [9.148, 0.137, 10.122], [2.057, 3.175, 7.69], [10.387, 9.056, 6.109], [1.087, 9.76, 9.834], [5.102, 0.3, 6.094], [5.023, 4.913, 11.02], [5.566, 8.991, 8.444], [1.626, 4.441, 9.93], [4.416, 1.674, 15.746], [8.361, 3.649, 11.056], [7.103, 7.134, 5.611], [5.058, 4.805, 12.636], [1.957, 2.213, 5.276], [9.559, 6.533, 11.648], [1.336, 4.87, 5.792], [5.613, 9.492, 10.0], [8.838, 5.072, 11.688], [2.405, 3.395, 12.233], [0.126, 6.538, 10.413], [2.569, 1.978, 9.802], [8.859, 0.254, 12.71], [1.177, 2.818, 19.472], [3.134, 0.572, 15.721], [8.29, 6.928, 21.054], [1.202, 7.146, 23.23], [4.592, 5.647, 15.143], [5.334, 9.628, 17.803], [8.202, 5.781, 24.705], [9.952, 4.481, 24.334], [4.705, 1.897, 23.233], [4.705, 5.778, 24.702], [9.975, 5.451, 20.571], [8.227, 1.598, 21.134], [4.479, 2.692, 19.099], [8.348, 2.798, 19.322], [6.45, 9.73, 24.332], [6.455, 4.485, 24.332], [5.776, 0.726, 15.583], [6.465, 5.753, 20.636], [6.451, 8.258, 22.94], [7.763, 3.248, 17.5], [1.202, 1.896, 23.234], [1.178, 6.844, 21.083], [1.201, 8.586, 24.755], [8.2, 0.528, 24.709], [6.385, 0.449, 20.694], [9.907, 0.16, 20.638], [9.95, 9.732, 24.333], [2.953, 3.007, 22.948], [9.953, 3.008, 22.946], [8.199, 8.587, 24.752], [4.706, 3.338, 24.759], [2.818, 6.747, 19.072], [4.844, 9.658, 20.667], [4.665, 6.81, 21.091], [8.025, 4.416, 20.509], [4.699, 0.528, 24.704], [9.952, 8.257, 22.942], [2.952, 8.259, 22.942], [2.819, 9.285, 19.164], [8.202, 7.146, 23.227], [2.984, 5.419, 20.515], [10.045, 9.276, 19.141], [4.701, 7.146, 23.228], [2.954, 4.481, 24.335], [1.165, 1.597, 21.103], [1.203, 5.777, 24.703], [7.841, 9.01, 17.342], [8.388, 8.063, 19.161], [9.685, 4.468, 15.043], [2.846, 1.463, 19.131], [1.211, 8.138, 19.494], [6.546, 7.05, 19.083], [8.203, 3.338, 24.759], [0.943, 1.727, 17.039], [9.95, 5.729, 22.747], [6.614, 3.645, 14.27], [8.202, 1.895, 23.234], [2.826, 3.965, 19.038], [1.202, 3.335, 24.762], [2.945, 0.48, 22.748], [1.704, 5.488, 15.238], [2.952, 5.73, 22.748], [9.948, 0.479, 22.749], [2.948, 0.152, 20.648], [4.702, 8.586, 24.756], [6.45, 0.48, 22.748], [8.081, 3.451, 15.654], [7.918, 9.637, 20.375], [1.199, 0.527, 24.707], [6.454, 5.73, 22.745], [6.455, 3.008, 22.945], [2.951, 9.733, 24.333], [4.556, 8.088, 19.242], [4.6, 1.691, 21.07], [9.929, 1.509, 19.179], [3.088, 4.666, 13.78], [1.258, 9.434, 17.1], [7.919, 9.637, 14.687], [6.711, 6.838, 13.425], [6.39, 9.56, 16.401], [5.733, 8.274, 15.513], [10.084, 7.215, 15.888], [0.083, 0.02, 14.8], [10.054, 4.009, 19.072], [6.425, 1.812, 19.218], [5.014, 4.43, 20.123], [5.417, 2.412, 12.674], [6.987, 3.128, 11.64], [7.314, 5.533, 15.796], [4.141, 2.597, 14.44], [1.358, 0.327, 16.144], [0.086, 6.004, 14.83], [6.176, 5.512, 14.461], [7.196, 8.85, 12.808], [2.895, 6.582, 12.934], [1.169, 9.564, 21.004], [1.221, 4.322, 20.907], [8.64, 1.694, 14.992]]}, "structure_after_r2SCAN": {"cell_angstrom": [10.5, 10.5, 30.0], "elements": "O O O O O O O O O O Si O O Si O Si O Si Si Si O O Si O Si Si O O O O O O O O O Si Si Si Si O O O O Si Si Si Si O O O O O O Si O Si Si Si O Si Si O O O Si O O O O O O O Hf O O Hf O O O Hf Hf O Hf O Hf Hf Hf Hf O Hf O O Hf O O O Hf Hf Hf O O O O O O O O O O O O Hf Hf O Hf Hf O O O Hf O O Hf O O O O O Hf O O O O O O Hf O O Hf O O O O Hf Yb O O Yb O O O Mo O O O O O O Yb O O O Mo Mo Mo Yb O O O O", "tags": "00000010100110011001011100111000000101111111001101010010101110101011111111121122221111221121212211222221111222121122121111112121212212212211222211111111111111111111111111", "positions_angstrom": [[5.554, 1.892, 6.214], [6.562, 4.452, 5.706], [10.26, 9.547, 7.652], [0.335, 1.472, 8.77], [4.855, 10.169, 7.579], [3.696, 0.195, 5.238], [10.292, 6.355, 13.203], [0.95, 10.071, 5.325], [3.871, 2.468, 17.139], [6.982, 8.707, 7.68], [5.445, 3.518, 6.508], [1.872, 9.028, 12.501], [5.785, 0.314, 12.249], [2.313, 3.588, 6.142], [0.058, 5.784, 7.917], [3.488, 7.081, 9.464], [8.607, 7.783, 11.758], [0.138, 5.9, 6.303], [1.889, 1.726, 8.374], [3.051, 7.935, 12.196], [4.656, 7.613, 8.484], [2.216, 6.598, 8.645], [8.675, 0.314, 14.316], [8.121, 3.782, 9.45], [2.177, 0.62, 5.698], [10.296, 10.442, 8.98], [4.296, 3.458, 10.616], [3.327, 0.16, 11.227], [0.662, 0.709, 11.852], [8.821, 9.131, 5.621], [3.919, 3.954, 6.05], [5.776, 3.847, 8.098], [0.394, 7.495, 5.953], [2.238, 0.575, 7.306], [6.264, 9.827, 5.438], [4.771, 9.949, 11.349], [7.304, 8.705, 6.066], [1.739, 10.134, 11.286], [0.95, 5.77, 9.276], [9.076, 6.526, 19.023], [9.387, 2.474, 11.398], [6.292, 5.424, 10.211], [3.003, 8.161, 10.545], [2.6, 3.351, 10.662], [7.601, 5.665, 6.148], [6.919, 4.729, 8.902], [9.592, 0.891, 11.481], [4.614, 8.589, 12.324], [7.612, 5.646, 7.771], [3.919, 5.911, 10.463], [9.173, 5.46, 5.702], [9.12, 0.114, 10.092], [2.057, 3.175, 7.69], [10.387, 9.056, 6.109], [1.074, 9.759, 9.838], [5.102, 0.3, 6.094], [4.997, 4.879, 11.032], [5.566, 8.991, 8.444], [1.593, 4.413, 9.917], [3.956, 1.658, 15.766], [8.286, 3.612, 11.069], [7.103, 7.134, 5.611], [4.926, 4.767, 12.662], [1.957, 2.213, 5.276], [9.52, 6.478, 11.705], [1.336, 4.87, 5.792], [5.594, 9.51, 9.994], [8.777, 5.036, 11.665], [2.333, 3.393, 12.229], [0.129, 6.493, 10.486], [2.549, 1.959, 9.808], [8.691, 0.211, 12.671], [0.3, 2.585, 19.371], [2.585, 0.686, 15.696], [7.366, 6.693, 21.008], [0.29, 6.909, 23.152], [4.476, 5.658, 15.14], [4.307, 8.858, 17.194], [7.289, 5.544, 24.627], [9.04, 4.244, 24.256], [3.792, 1.66, 23.154], [3.792, 5.541, 24.624], [9.066, 5.195, 20.517], [7.349, 1.378, 21.063], [3.622, 2.488, 19.103], [7.466, 2.552, 19.251], [5.538, 9.493, 24.254], [5.542, 4.248, 24.254], [5.27, 0.634, 15.705], [5.555, 5.529, 20.582], [5.538, 8.02, 22.862], [7.129, 2.895, 17.35], [0.289, 1.658, 23.156], [0.273, 6.598, 21.034], [0.288, 8.349, 24.677], [7.287, 0.291, 24.631], [5.524, 0.231, 20.641], [9.037, -0.066, 20.561], [9.037, 9.495, 24.254], [2.04, 2.77, 22.87], [9.04, 2.77, 22.868], [7.286, 8.35, 24.674], [3.793, 3.1, 24.681], [1.879, 6.474, 19.001], [4.026, 9.457, 20.377], [3.754, 6.606, 21.001], [7.104, 4.201, 20.395], [3.786, 0.291, 24.626], [9.04, 8.02, 22.864], [2.039, 8.022, 22.864], [1.932, 8.995, 19.148], [7.289, 6.908, 23.149], [2.07, 5.191, 20.473], [9.159, 9.021, 19.09], [3.788, 6.909, 23.15], [2.041, 4.244, 24.256], [0.284, 1.353, 21.012], [0.29, 5.54, 24.625], [6.99, 8.821, 17.358], [7.501, 7.819, 19.174], [9.628, 4.31, 15.348], [2.012, 1.212, 19.052], [0.307, 7.888, 19.468], [5.669, 6.814, 19.022], [7.29, 3.101, 24.681], [0.287, 1.988, 17.094], [9.037, 5.492, 22.669], [6.458, 3.678, 14.259], [7.29, 1.658, 23.156], [1.961, 3.718, 19.031], [0.289, 3.098, 24.684], [2.032, 0.242, 22.67], [1.62, 5.491, 15.275], [2.039, 5.493, 22.67], [9.035, 0.242, 22.671], [2.08, -0.099, 20.559], [3.789, 8.349, 24.678], [5.537, 0.243, 22.67], [7.824, 3.428, 15.706], [7.057, 9.412, 20.355], [0.286, 0.29, 24.628], [5.541, 5.493, 22.667], [5.542, 2.771, 22.867], [2.038, 9.496, 24.255], [3.639, 7.785, 19.058], [3.724, 1.433, 21.02], [9.04, 1.265, 19.091], [2.955, 4.681, 13.781], [0.611, 9.682, 17.192], [7.647, 9.636, 14.686], [6.695, 6.624, 13.188], [5.709, 9.315, 16.204], [5.558, 8.198, 14.871], [9.997, 7.152, 15.997], [-0.258, 0.161, 14.813], [9.154, 3.768, 19.042], [5.559, 1.581, 19.161], [4.106, 4.194, 20.15], [5.352, 2.407, 12.75], [6.877, 3.138, 11.638], [7.232, 5.518, 15.77], [3.944, 2.591, 14.452], [0.823, 0.558, 16.252], [-0.06, 5.875, 14.968], [6.062, 5.531, 14.425], [7.038, 8.703, 12.839], [2.836, 6.572, 12.912], [0.281, 9.338, 20.938], [0.314, 4.096, 20.824], [8.244, 1.75, 14.824]]}, "run_times": ["melt and quench of 2 cells with the learned potential PET-MAD, 64 runs (170 atoms): 2,215 to 4,688 s each on 4 vCPUs (AMD EPYC, Intel Xeon).", "r²SCAN relaxation in VASP, 128 runs (170 atoms): 1,305 to 7,396 s each on 16 vCPUs (AMD EPYC, Intel Xeon).", "HSE06 single point in VASP, 4 runs (170 atoms): 1,923 to 3,424 s each on 16 vCPUs (AMD EPYC, Intel Xeon)."]}